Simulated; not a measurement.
{"formula": "Sr2CaRh3O8", "space_group": "R3m", "property": "a calculation that gave no result", "of": {"calculation": "magnetocrystalline anisotropy", "settings": {"functional": "r2SCAN", "self-consistent": false}}, "method": {"name": "magnetocrystalline anisotropy, for the crystal as relaxed in r²SCAN", "program": "dft"}, "notes": ["The remaining notes are on the crystal's structure and ground state.", "r²SCAN can choose the wrong magnetic order, or give one to a crystal that really has none."], "caution": "The crystal's structure or ground state is in some doubt; see the notes after the results.", "structure": {"cell": {"a": 6.434, "c": 16.354}, "sites": [["Sr", "3a", 0, 0, 0], ["Sr", "3a", 0, 0, 0.3805], ["Ca", "3a", 0, 0, 0.6154], ["Rh", "9b", 0.1674, 0.8326, 0.8345], ["O", "3a", 0, 0, 0.2294], ["O", "3a", 0, 0, 0.7698], ["O", "9b", 0.1477, 0.8523, 0.1075], ["O", "9b", 0.1806, 0.8194, 0.5628]], "relaxed_in": "r²SCAN", "starting_structure": "a calculated one from the Alexandria database"}, "ground_state": {"method": "r²SCAN", "program": "dft", "energy_above_hull_meV_per_atom": 128, "magnetic_order": "antiferromagnetic"}, "notes_on_the_results": {"notes": ["The anisotropy is not settled, since the spins' response to spin–orbit coupling could not be solved in second variation. Self-consistent runs, which don't need that response, weren't made.", "The remaining notes are on the crystal's structure and ground state.", "In r²SCAN, a gap as narrow as this crystal's is often half the real one, or less."]}, "run_times": {"this_calculation": ["r²SCAN single point with force-theorem magnetic anisotropy, stopped by an error (28 atoms, 49 k-points, spin-polarised): 39 s on 16 vCPUs (AMD EPYC).", "r²SCAN single point (28 atoms, 49 k-points, spin-polarised): 18 s on 16 vCPUs (AMD EPYC).", "pymatgen, Ewald sums of magnetic dipoles: 1 s on 4 vCPUs (AMD EPYC).", "Together these used 15 vCPU-minutes."]}}